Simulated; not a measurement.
{"film": "amorphous In–Zn oxide (In:Zn = 5:1)", "defect": "an oxygen vacancy", "method": "Plane-wave PAW DFT in VASP 6.6.1, with the potentials In_d, Ga_d_GW, Zn, O and H, at 450 eV, in a periodic amorphous cell of about 72 metal atoms, made self-consistent at the one k-point (¼, ¼, ¼). Each run begins with a rough one in PBEsol, which in a charged cell gives a BRMIX warning, as it starts from neutral atoms. Every run is a single point at a structure that r²SCAN relaxed in our DFT code, in a cell that a learned potential had quenched. A defect's structure is a minimum from a search about one site. It needn't be the lowest there, nor its charge the stable one. The cell has one defect for about 100 O, and a uniform background cancels any charge. Its O are matched to the perfect film's by the least movement, which also names any vacant site, and a distance from the defect is from the nearest of that site and its H. The O K edge is the absorption of X-rays by one O's 1s electron, in the dipole approximation, as the mean of three polarisations. The cell is made self-consistent, without spin, with a whole 1s electron or half of one taken from that O and from the cell, in the meta-GGA r²SCAN or LAK. With that density held, the empty levels are found at four special k-points. A line's energy is its level, plus the cost in total energy of the whole hole in the same functional, plus one constant for each method, which puts crystalline ZnO's highest peak at 537.6 eV, the median of seven published spectra, which span 1.1 eV. Lines are Gaussians, 1 eV wide at half height, and there are no vibrations or excitations of a second electron. Everything is for 528 to 548 eV. The edge is where the cross-section first reaches 0.25 Mb, the mean energy is weighted by it, and a peak is a maximum that stands out by 3% of the highest. An initial-state shift is the depth of r²SCAN's 1s level with no hole, less the mean in the perfect cell. For that, the levels of the half of the atoms that lie furthest from the defect are aligned with the perfect cell's. The O is the hydroxyl's, or at a vacancy the one within 4 Å whose level the vacancy changes most, up or down. It's compared with the O at the same site of the perfect film. A film's spectrum would be the mean over all its O. The initial-state shifts aren't corrected for the charged defect's periodic images or background. In, Ga and Zn count as bonded to O within 2.65, 2.35 and 2.5 Å, and to H within 2.45, 2.2 and 2.25, and H to O within 1.3.", "film's_making": "The film is modelled by 7 cubic, periodic and stoichiometric cells of 174 atoms, with no surface and no hydrogen of their own. A learned potential cooled each from a melt, at 30 K/ps from 1,900 to 700 K, at no pressure. Most compositions were cooled more slowly, but those like this one then tend to crystallise. 1 more of this film's cells was dropped for beginning to crystallise. r²SCAN relaxed the cells to zero pressure, though a cube keeps a shear stress of about 1 GPa, and aged them: it put a vacancy (neutral, and +2) or a proton at each O, or a hydride beside each metal atom, relaxed, undid that and relaxed again, and kept any form that was over 0.04 eV lower with no O–O or metal–metal bond. A wider search can still find lower ones. A sputtered or ALD film isn't made so, and its structure may differ.", "known_errors": "At three sites in r²SCAN with a whole hole, a 3×3×3 mesh in place of the four k-points changed the cross-section by 1% on average, and moved the edge and peaks by at most 0.1 eV, though a faint peak can come or go. No larger cell was tried, and no second code has repeated a spectrum.", "lab_check": "Six measured peaks of crystalline β-Ga₂O₃, In₂O₃ and Mg(OH)₂ were compared with our nearest ones. On the scale that we had fixed beforehand, from the highest peaks of ZnO and MgO, r²SCAN's with a whole hole were 1.0 eV off on average, or 30% of the peaks' spacing, which misses our bar of 15%. That matched different peaks of MgO, so after seeing the spectra we set the scale here on ZnO alone. On it the miss is 0.5 eV (15%) with a whole hole in either functional, which is no fresh test. Half a hole does as well on the oxides, but gives no separate first peak in the hydroxide. The heights weren't checked, and we found no measured spectrum of a film like these or of a defect.", "series": "O K edges: oxygen vacancies in amorphous In–Zn oxide (In:Zn = 5:1)", "cell": {"name": "cell 1, site 151", "atoms_with_no_defect": "In60 Zn12 O102", "side_Å": 13.3, "film's_density_g/cm³": 6.63}, "charge": "+2", "metals_about_the_vacant_site_in_the_perfect_film": "In4Zn", "atoms_within_4_Å_of_the_defect_or_described_below,_by_their_numbers_in_this_cell,_xyz_in_Å": "the vacant site: 0.00 0.00 0.00; Zn 68: 0.19 -2.18 -0.43; In 59: 0.77 0.76 -2.20; O 82: -1.43 0.10 -1.99; O 109: 1.14 1.93 1.26; In 57: 1.47 -0.05 2.13; O 86: 0.75 -1.98 1.51; In 49: -2.68 -0.49 -0.21; O 169: 0.83 -1.40 -2.20; In 28: -0.71 2.66 0.49; O 125: -0.12 2.60 -1.55; O 123: -2.57 1.69 -0.15; O 130: -1.70 -2.48 -0.88; O 167: -0.38 -0.13 3.22; O 116: 3.17 0.17 0.91; Zn 69: 2.82 1.89 0.12; O 91: -2.64 -1.70 1.54; Zn 71: -0.92 -1.40 -3.22; O 88: 2.76 1.51 -1.88; In 47: -1.08 -2.11 2.92; O 149: -1.69 2.58 2.35; In 12: -2.27 2.08 -2.39; O 118: 1.44 -3.69 -0.50", "O": "atom 86", "is": "the most changed O within 4 Å", "neighbours_(and_how_many_O_each_metal_has)": "Zn at 2.03 Å (4 O), In at 2.15 Å (5 O), In at 2.28 Å (5 O), In at 2.32 Å (5 O)", "from_the_defect_Å": 2.6, "in_the_perfect_film": "In at 2.15 Å (5 O), In at 2.17 Å (6 O), In at 2.18 Å (5 O), Zn at 2.24 Å (5 O)", "moved_from_there_Å": 0.33, "initial-state_shift_in_r²SCAN_eV": 0.49, "of_which_the_change_from_the_perfect_film_eV": 0.59, "absorption_in_the_perfect_film": {"cross-section_in_Mb_at_every_0.5_eV_from_528_eV": {"r²SCAN, whole hole": "0.00 0.00 0.00 0.00 0.01 0.03 0.10 0.23 0.47 0.74 0.89 0.95 0.94 0.86 0.78 0.72 0.68 0.75 0.84 0.75 0.59 0.52 0.54 0.60 0.58 0.52 0.46 0.42 0.39 0.35 0.34 0.31 0.28 0.28 0.30 0.29 0.26 0.24 0.26 0.28 0.30", "r²SCAN, half a hole": "0.00 0.00 0.00 0.01 0.04 0.08 0.16 0.30 0.48 0.67 0.84 0.97 1.02 0.97 0.91 0.83 0.80 0.90 1.01 0.93 0.80 0.72 0.71 0.74 0.73 0.65 0.59 0.56 0.50 0.46 0.42 0.36 0.35 0.36 0.35 0.31 0.28 0.27 0.29 0.31 0.32", "LAK, whole hole": "0.00 0.00 0.00 0.00 0.01 0.04 0.11 0.25 0.50 0.75 0.88 0.94 0.93 0.83 0.75 0.71 0.68 0.75 0.79 0.68 0.55 0.49 0.51 0.57 0.56 0.52 0.46 0.42 0.39 0.34 0.32 0.30 0.27 0.28 0.30 0.28 0.25 0.24 0.25 0.28 0.30"}, "peaks_in_eV_(and_Mb)": {"r²SCAN, whole hole": "533.7 (0.95), 537.0 (0.84), 539.6 (0.60)", "r²SCAN, half a hole": "533.9 (1.02), 537.0 (1.01), 539.6 (0.74)", "LAK, whole hole": "533.7 (0.94), 536.9 (0.80), 539.7 (0.57)"}, "edge_eV": {"r²SCAN, whole hole": 531.55, "r²SCAN, half a hole": 531.34, "LAK, whole hole": 531.5}, "mean_energy_eV": {"r²SCAN, whole hole": 537.96, "r²SCAN, half a hole": 538.1, "LAK, whole hole": 537.92}}, "absorption_with_the_defect": {"cross-section_in_Mb_at_every_0.5_eV_from_528_eV": {"r²SCAN, whole hole": "0.00 0.00 0.00 0.00 0.01 0.06 0.14 0.29 0.56 0.82 0.99 1.05 0.99 0.89 0.79 0.71 0.69 0.76 0.74 0.59 0.45 0.39 0.41 0.43 0.43 0.42 0.43 0.42 0.40 0.39 0.39 0.41 0.40 0.34 0.33 0.34 0.34 0.33 0.33 0.33 0.34", "r²SCAN, half a hole": "0.00 0.00 0.00 0.01 0.04 0.11 0.21 0.37 0.55 0.74 0.96 1.10 1.13 1.07 0.96 0.88 0.91 0.99 0.95 0.77 0.59 0.54 0.53 0.52 0.51 0.51 0.51 0.50 0.47 0.47 0.50 0.50 0.43 0.38 0.40 0.39 0.38 0.37 0.36 0.36 0.37", "LAK, whole hole": "0.00 0.00 0.00 0.00 0.03 0.07 0.16 0.34 0.60 0.84 0.98 1.03 0.96 0.86 0.75 0.69 0.68 0.74 0.69 0.53 0.41 0.37 0.40 0.42 0.41 0.40 0.42 0.42 0.39 0.38 0.38 0.40 0.39 0.34 0.32 0.33 0.33 0.32 0.32 0.32 0.34"}, "peaks_in_eV_(and_Mb)": {"r²SCAN, whole hole": "533.5 (1.05), 536.7 (0.77), 539.6 (0.43)", "r²SCAN, half a hole": "533.9 (1.13), 536.6 (1.00), 543.3 (0.51)", "LAK, whole hole": "533.4 (1.04), 536.6 (0.74), 541.2 (0.42)"}, "edge_eV": {"r²SCAN, whole hole": 531.39, "r²SCAN, half a hole": 531.15, "LAK, whole hole": 531.29}, "mean_energy_eV": {"r²SCAN, whole hole": 538.04, "r²SCAN, half a hole": 538.08, "LAK, whole hole": 537.97}}, "change_from_the_perfect_film_eV": {"edge": {"r²SCAN, whole hole": -0.16, "r²SCAN, half a hole": -0.19, "LAK, whole hole": -0.21}, "mean energy": {"r²SCAN, whole hole": 0.07, "r²SCAN, half a hole": -0.02, "LAK, whole hole": 0.04}}, "run_times": ["r²SCAN ground state, with core levels and field gradients, in VASP, 2 runs (173 to 174 atoms): 547 to 740 s each on 16 vCPUs (AMD EPYC, Intel Xeon).", "r²SCAN single point with a core hole, and its absorption at that density, in VASP, 2 runs (173 to 174 atoms): 1,488 to 1,953 s each on 16 vCPUs (AMD EPYC).", "r²SCAN single point with half a core hole, and its absorption at that density, in VASP, 2 runs (173 to 174 atoms): 1,429 to 2,081 s each on 16 vCPUs (AMD EPYC, Intel Xeon).", "LAK single point with a core hole, and its absorption at that density, in VASP, 2 runs (173 to 174 atoms): 2,221 to 2,267 s each on 16 vCPUs (AMD EPYC, Intel Xeon).", "LAK ground state, with core levels and field gradients, in VASP, 2 runs (173 to 174 atoms): 829 to 945 s each on 16 vCPUs (AMD EPYC)."]}